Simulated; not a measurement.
{"formula": "Sr7H12Br2", "space_group": "P-6", "property": "electronic permittivity and Born charges", "method": {"name": "HSE06 perturbation theory, with the ions held, on the structure from r²SCAN", "program": "dft", "known_error": "In our tests of HSE06 on 19 crystals without moments, the electronic permittivity was typically 2% from the measured one, and at worst 35% too low."}, "notes": ["The indices and the reflectance, at normal incidence, hold well below the gap and above the vibrations, and the polarisability is by Clausius and Mossotti's relation. A single permittivity is a mean over directions, and the single index and the reflectance follow from the mean electronic permittivity. The principal indices are listed lowest first, and the birefringence is their spread.", "Tensors have x along a and y in the plane of a and b, and a Born tensor is that of the atom at its site's listed position, with a row for each direction of the field. An element's sites are numbered in the structure's order.", "The structure's stability wasn't tested in HSE06.", "The remaining notes are on the crystal's structure and ground state.", "The gap in r²SCAN is typically 20 to 30% too narrow, by our tests."], "values": {"electronic_permittivity": 3.75, "refractive_index": 1.94, "principal_refractive_indices": [1.925, 1.943, 1.943], "birefringence": 0.018, "reflectance_below_the_gap": 0.102, "electronic_polarisability_Å3_per_formula_unit": 40.0, "electronic_permittivity_tensor": [[3.78, 0, 0], [0, 3.78, 0], [0, 0, 3.71]], "born_charges_e": [{"site": "Sr1", "mean": 1.99, "tensor": [[2.0, 0.07, 0], [-0.07, 2.0, 0], [0, 0, 1.98]]}, {"site": "Sr2", "mean": 2.11, "tensor": [[2.1, 0.03, 0], [0.08, 2.15, 0], [0, 0, 2.09]]}, {"site": "Sr3", "mean": 2.13, "tensor": [[2.13, -0.02, 0], [-0.02, 2.13, 0], [0, 0, 2.15]]}, {"site": "H1", "mean": -0.98, "tensor": [[-1.0, -0.04, 0], [-0.03, -1.01, 0], [0, 0, -0.94]]}, {"site": "H2", "mean": -1.02, "tensor": [[-1.06, 0, 0], [-0.01, -1.04, 0], [0, 0, -0.97]]}, {"site": "H3", "mean": -0.99, "tensor": [[-0.99, -0.02, 0], [-0.02, -1.01, 0], [0, 0, -0.98]]}, {"site": "H4", "mean": -1.04, "tensor": [[-1.05, -0.02, 0], [-0.01, -0.99, 0], [0, 0, -1.09]]}, {"site": "Br1", "mean": -1.31, "tensor": [[-1.28, -0.01, 0], [0.01, -1.28, 0], [0, 0, -1.37]]}, {"site": "Br2", "mean": -1.29, "tensor": [[-1.24, 0.01, 0], [-0.01, -1.24, 0], [0, 0, -1.38]]}]}, "structure": {"cell": {"a": 10.047, "c": 4.003}, "sites": [["Sr", "1a", 0, 0, 0], ["Sr", "3j", 0.4079, 0.1001, 0], ["Sr", "3k", 0.1098, 0.7169, 0.5], ["H", "3j", 0.121, 0.2746, 0], ["H", "3j", 0.4236, 0.3622, 0], ["H", "3k", 0.0501, 0.4396, 0.5], ["H", "3k", 0.2135, 0.1088, 0.5], ["Br", "1c", "1/3", "2/3", 0], ["Br", "1f", "2/3", "1/3", 0.5]], "relaxed_in": "r²SCAN", "starting_structure": "a calculated one from the Materials Project"}, "ground_state": {"method": "r²SCAN", "program": "dft", "energy_above_hull_meV_per_atom": 0, "magnetic_order": "none"}, "run_times": {"this_property": ["HSE06 single point (21 atoms, 16 k-points): 15 s on 16 vCPUs (AMD EPYC).", "HSE06 DFPT permittivity and Born charges with their ground state (21 atoms, 16 k-points, further k-points of its own for the field's response): 76 s on 16 vCPUs (AMD EPYC).", "Together these used 24 vCPU-minutes."]}}